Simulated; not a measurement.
{"formula": "ZnNiF5", "space_group": "P2_1/c", "property": "relaxed structure and formation energy", "method": {"name": "r²SCAN+U (U = 2.4 eV on Ni)", "program": "dft", "known_error": "On oxides and halides with a U in our tests, it missed measured formation enthalpies by 0.03 eV per atom and volumes by 1% on average. Its competing phases and elements may have used any of our builds. Put on one zero, their energies agreed within 0.13 meV per atom in nine of ten, but about one magnetic run in fifty ended in another state."}, "notes": ["The hull is built from a list of measured and predicted phases of these elements, in the same method. Most of those were relaxed by a learned potential and then loosely by DFT, which in a few left the potential's cell as it was.", "The energies of the metals with a U, and of O₂, F₂ and Cl₂, each have a shift that is fitted to measured formation enthalpies.", "In our tests on fluorides of Cr and Co, the method favoured the metal's higher valence by about 0.2 eV per metal atom, which bears on the energy above the hull.", "A label such as F1 counts that element's sites, in the structure's order.", "The formation energy is relative to hcp Zn, Ni's fitted energy and F₂'s fitted energy.", "Its gap is called direct or indirect in the zone of the magnetic cell, which is twice as large as the crystal's primitive cell and folds its bands.", "In our tests on five chlorides and bromides, the gap in r²SCAN with a U was up to 1.5 eV too narrow. We have tested no fluoride, whose gap may be several eV too narrow.", "r²SCAN+U can choose the wrong magnetic order, or give one to a crystal that really has none."], "caution": "Some of these results are doubtful; see the notes after them.", "structure": {"cell": {"a": 4.878, "b": 9.35, "c": 7.449, "beta": 110.9}, "sites": [["Zn", "4e", 0.0341, 0.0141, 0.2407], ["Ni", "4e", 0.3832, 0.2428, 0.6235], ["F", "4e", 0.0663, 0.1252, 0.593], ["F", "4e", 0.1439, 0.1099, 1.007], ["F", "4e", 0.2981, 0.6452, 0.3438], ["F", "4e", 0.3402, 0.1701, 0.3615], ["F", "4e", 0.3885, 0.5986, 0.757]], "relaxed_in": "r²SCAN+U (U = 2.4 eV on Ni)", "before_relaxation": {"source": "a calculated one from the Materials Project", "space_group": "P2_1/c", "cell": {"a": 5.125, "b": 9.631, "c": 7.418, "beta": 110.74}, "sites": [["Zn", "4e", 0.0319, 0.0148, 0.2586], ["Ni", "4e", 0.3938, 0.249, 0.6019], ["F", "4e", 0.0939, 0.1181, 0.5666], ["F", "4e", 0.1383, 0.1086, 0.991], ["F", "4e", 0.3028, 0.6318, 0.3591], ["F", "4e", 0.3456, 0.1826, 0.3397], ["F", "4e", 0.3653, 0.6021, 0.7922]]}}, "values": {"formation_energy_eV_per_atom": -2.141, "energy_above_hull_meV_per_atom": 33, "band_gap_eV": 1.32, "gap_is_direct": true, "least_direct_gap_eV": 1.32, "density_g_per_cm3": 4.58, "volume_Å3_per_atom": 11.34, "magnetic_order": "antiferromagnetic", "kind_of_order_is_decided_in_this_method": true, "net_moment_μB_per_formula_unit": 0.0, "dimensions_of_bonding": 3, "is_polar": false, "nearest_neighbours_Å": {"Ni–F": 1.77, "Zn–F": 1.95}, "neighbours": {"Zn": "6 F at 1.95 to 2.19 Å [ZnF₆ octahedron, uneven bonds, angles 71 to 120°]", "Ni": "6 F at 1.77 to 2.03 Å [NiF₆ octahedron, uneven bonds, angles 82 to 96°]", "F1, F3 and F5": "1 Ni at 1.77 to 1.84 Å and 1 Zn at 1.95 to 1.99 Å (Ni–F–Zn 134 to 168°)", "F2": "1 Ni at 1.81 Å and 2 Zn at 2.09 and 2.19 Å", "F4": "2 Ni at 2.01 and 2.03 Å and 1 Zn at 2.05 Å"}, "shortest_distances_of_other_pairs_Å": {"Zn–Ni": 3.14, "Zn–Zn": 3.49, "Ni–Ni": 3.73}, "lowest_mixture_of_other_formulas": [{"formula": "ZnNiF6", "space_group": "R-3", "share_of_atoms": 0.571, "formation_energy_eV_per_atom": -1.962, "structure_is_from": "the Materials Project"}, {"formula": "NiF2", "space_group": "P4_2/mnm", "share_of_atoms": 0.214, "formation_energy_eV_per_atom": -2.309, "structure_is_from": "the Materials Project"}, {"formula": "ZnF2", "space_group": "P4_2/mnm", "share_of_atoms": 0.214, "formation_energy_eV_per_atom": -2.605, "structure_is_from": "the Materials Project"}], "energy_above_that_mixture_meV_per_atom": 33}, "notes_on_the_results": {"notes": ["DFT reaches this structure both by itself and after a learned potential has taken the relaxation's first steps. No distortion of lower symmetry was looked for, except any that an order of spins or orbitals brings, so the crystal may be unstable against one.", "Through its 6 F, Zn shares edges with 1 Zn and 1 Ni, and corners with 5 Ni. Through its 6 F, Ni shares an edge with 1 Zn, and corners with 5 Zn and 2 Ni (Ni–F–Ni 135°).", "Another structure of this formula, one from the Materials Project in space group C2/c, lies 2 meV per atom below the crystal, which counts as a tie, and its volume is about 3% larger.", "Occupations of the d shells' natural orbitals, out of 1 for each spin, with U = 2.4 eV on Ni: Ni, majority 1.00 × 3, 0.99, 0.49 and minority 1.00 × 3, 0.30, 0.18.", "The electrons with a U may settle in several states, and this is the lowest that a search found in this cell."]}, "run_times": {"relaxation_and_ground_state": ["The learned potential PET-OMat, first guess at the structure, which DFT may not use (28 atoms): 11 s on 4 vCPUs (Intel Xeon).", "r²SCAN+U single point, 52 runs (spin-polarised): from 7 s (28 atoms, 40 k-points, light settings) to 57 s (28 atoms, 160 k-points) on 16 vCPUs, summing to 16 min.", "r²SCAN+U single point, 2 runs (28 atoms, 40 k-points, light settings): 18 to 20 s each on 4 vCPUs (Intel Xeon).", "r²SCAN+U search for the lowest filling of the orbitals, 5 runs (28 atoms, spin-polarised, light settings): from 8.6 min (12 k-points) to 18 min (8 k-points) on 4 vCPUs (Intel Xeon), summing to 65 min.", "r²SCAN+U search for the lowest filling of the orbitals, 2 runs (56 atoms, 6 k-points, spin-polarised, light settings): 18 to 25 s each on 16 vCPUs (AMD EPYC).", "r²SCAN+U relaxation, 6 runs (spin-polarised): from 15 s (28 atoms, 20 k-points, 6 steps) to 42 s (56 atoms, 20 k-points, 6 steps) on 16 vCPUs, summing to 2.9 min.", "r²SCAN+U single point with band energies, 2 runs (56 atoms, 60 k-points, spin-polarised): 31 s (bands at 6 k-points) and 77 s (bands at 68 k-points) on 16 vCPUs (AMD EPYC).", "Together these used 10 vCPU-hours."]}}